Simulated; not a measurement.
{"material": "amorphous SiO₂/largely crystalline HfO₂ with an oxide layer of 75% Ce and 25% Ta", "family": "dipole layers between amorphous silica and largely crystalline hafnia", "design": {"dopant": "Ce", "codopant": "Ta", "share": 25}, "added_cations_1e14_per_cm2": {"Ce": 5.44, "Ta": 1.81}, "method": "Learned potentials made this structure. NEP89 quenched the two films, and PET-MAD relaxed them, and then, with every mass set to 25 u, melted the middle of the stack at 5000 K, held it at 3200 K for 4.5 ps, cooled it to 1400 K in 9 ps and then to 100 K, and relaxed it. r²SCAN at 500 eV (PAW, Γ point, dipole correction) then relaxed it for up to 12 steps, towards 0.12 eV/Å. Atoms tagged 0 stayed where the potentials put them, and those tagged 2 moved as one body. The undoped stacks' and crystalline oxides' values were calculated beforehand in the DFT code, with the same PAW files. A threshold shift is the vacuum step of a blank, which is the same stack with a layer of HfO₂, less this stack's.", "check_against_measurements": "This method missed its check: for six elements, differences between mean shifts were 0.32 V off, where 0.25 was allowed and predicting no change gives 0.44. That supports a large change's direction, and not its size. The other quantities are unchecked. No measured shift was compared for Ce.", "limits": "There is no silicon channel, gate metal or fixed charge, and the layer was put at the interface by hand. The potentials have no explicit long-range electrostatics. PET-MAD's energies favour large dipoles more than r²SCAN's do, so it probably exaggerates differences between layers. The slab's free faces can set its gap. The melt's height is fixed by an assumed volume for each oxide, which the added thickness mostly repeats.", "note": "This is one small glass. Its step scatters from glass to glass by 0.6 to 1.2 V, depending on the layer, so only the mean of many is a prediction. A state's shares are as the DFT code divides it among the atoms, and another division would give other shares.", "zero_of_the_shifts": "The blank only adds HfO₂ to HfO₂, which should shift nothing, yet its vacuum step lies 0.26 ± 0.05 V from that of the stack with no layer, for an unknown cause. So the zero of these shifts is unsure by about that much, and those from the blank were mostly more negative than the measured ones.", "threshold_shift_of_all_cells_V": {"mean": -0.373, "standard_error": 0.055, "cells": 120, "mean_from_the_stack_with_no_layer": -0.098}, "r2SCAN": {"vacuum_step_hafnia_less_silica_eV": -1.527, "slab_gap_eV": 1.29, "highest_filled_state_shares": {"O": 0.92, "Si": 0.0, "Hf": 0.02, "Ce": 0.05, "Ta": 0.01}, "lowest_empty_state_shares": {"O": 0.04, "Si": 0.0, "Hf": 0.0, "Ce": 0.96, "Ta": 0.0}, "threshold_shift_V": 0.007, "largest_force_left_eV_per_angstrom": 0.116, "dopants": {"Ce": {"effective_coordination_number": 5.77, "oxygen_bond_angstrom": 2.285, "share_of_its_oxygens_on_Si": 0.27, "share_of_its_oxygens_on_Hf": 0.6}, "Ta": {"effective_coordination_number": 5.06, "oxygen_bond_angstrom": 1.95, "share_of_its_oxygens_on_Si": 0.18, "share_of_its_oxygens_on_Hf": 0.45}}, "Si_O_Si_bridges": 43, "oxygens_on_one_Si": 10, "O_O_bonds": 0}, "structure_from_the_learned_potentials": {"cell_angstrom": [10.5, 10.5, 30.0], "elements": "O Si O Si O O O Si O O Si Si O O Si Si O Si O Si O O O O O O Si O O Si Si O Si O O O O O O O O O Si O Si Si Si Si O O O O O O O O Si Si O O O O Si Si O O Si O O O O Si O O Hf O Hf O O O O O O O Hf Hf O Hf O O O O O O O O O O O Hf O Hf O O O Hf Hf O Hf O Hf O O O O Hf O O O O O Hf Hf Hf O Hf O Hf O O O O O Hf Hf O Hf Hf Hf O Hf O Hf O O O Ce Ce O Ce O O O O O O O Ta O O Ce O Ta O O Ce O Ce O", "tags": "1001101011100111000101100011100111001000000110010111100010001011001111101211211111111112221221112222222121112221222121212221111122212112222111221111111111111111111111111", "positions_angstrom": [[5.214, 0.826, 12.165], [8.084, 5.656, 6.787], [2.458, 1.23, 7.983], [9.649, 9.695, 14.012], [4.236, 6.346, 10.149], [4.621, 7.228, 5.692], [2.311, 2.96, 10.07], [8.967, 0.831, 7.371], [2.812, 5.154, 14.734], [7.394, 0.374, 10.593], [2.087, 3.526, 11.558], [7.81, 8.662, 6.988], [7.625, 8.585, 8.621], [6.9, 8.518, 11.086], [3.237, 6.225, 11.421], [6.854, 9.504, 9.792], [8.011, 5.58, 8.415], [2.859, 3.557, 5.954], [8.404, 7.239, 6.46], [8.461, 8.25, 11.532], [5.014, 1.647, 7.43], [0.947, 0.5, 10.752], [9.84, 2.155, 11.928], [6.356, 9.006, 6.356], [0.539, 3.223, 8.151], [4.599, 8.04, 8.155], [6.426, 1.531, 11.29], [9.069, 4.35, 10.497], [3.72, 6.91, 12.785], [5.016, 5.669, 6.106], [3.93, 6.607, 8.581], [9.446, 9.253, 10.723], [1.25, 7.366, 9.431], [0.734, 4.374, 11.822], [9.648, 1.973, 6.422], [4.716, 5.544, 7.684], [8.835, 8.576, 13.091], [10.43, 6.488, 9.139], [6.643, 5.344, 6.022], [5.637, 10.237, 8.945], [2.336, 6.854, 8.339], [2.965, 3.714, 7.565], [6.07, 1.26, 8.576], [7.169, 2.523, 12.299], [3.836, 6.393, 14.323], [10.417, 3.417, 6.633], [4.815, 8.59, 6.626], [0.637, 1.199, 12.161], [9.85, 0.458, 8.666], [8.678, 6.743, 11.007], [4.725, 10.188, 17.025], [1.894, 2.208, 12.534], [1.857, 6.955, 10.904], [3.967, 4.629, 5.359], [7.546, 1.38, 7.929], [0.984, 8.976, 9.231], [5.132, 0.394, 13.733], [3.644, 0.997, 6.841], [3.87, 9.921, 6.411], [9.304, 4.615, 6.402], [3.223, 4.626, 11.803], [1.226, 3.705, 5.65], [9.035, 5.796, 9.716], [9.699, 3.8, 11.9], [8.76, 9.914, 6.583], [3.258, 1.998, 5.594], [0.006, 10.077, 9.829], [5.677, 7.821, 16.895], [5.85, 2.202, 9.9], [9.218, 4.148, 13.41], [0.308, 0.042, 13.233], [2.073, 2.758, 8.518], [7.931, 7.036, 15.953], [3.192, 9.123, 22.819], [8.437, 3.854, 19.219], [8.506, 7.797, 21.027], [1.44, 8.009, 23.105], [1.404, 7.797, 20.739], [9.474, 7.428, 18.742], [7.094, 4.212, 15.765], [10.329, 9.003, 15.309], [10.169, 2.32, 18.831], [1.566, 1.727, 15.721], [4.253, 2.444, 16.737], [3.101, 1.27, 20.549], [1.763, 9.187, 19.155], [6.439, 10.216, 19.35], [10.191, 0.096, 24.208], [8.44, 4.193, 24.634], [4.938, 4.193, 24.641], [4.899, 7.693, 20.984], [8.442, 1.388, 24.583], [1.443, 9.447, 24.631], [3.645, 10.089, 19.614], [4.969, 2.154, 20.917], [0.263, 6.01, 15.917], [10.19, 9.123, 22.818], [8.439, 9.445, 24.634], [4.94, 6.636, 24.584], [3.192, 5.343, 24.21], [10.188, 1.346, 22.623], [3.192, 0.092, 24.21], [1.437, 6.637, 24.576], [8.486, 2.587, 20.924], [1.436, 1.389, 24.58], [10.228, 1.088, 20.486], [10.11, 6.397, 20.44], [1.352, 2.549, 20.97], [6.691, 0.094, 24.21], [3.193, 3.873, 22.819], [8.439, 2.758, 23.108], [1.448, 0.044, 20.718], [6.686, 3.874, 22.82], [3.192, 1.346, 22.628], [4.941, 9.444, 24.637], [1.36, 3.836, 19.255], [6.685, 6.597, 22.628], [8.393, 9.468, 17.249], [6.688, 9.125, 22.818], [1.372, 5.274, 20.761], [10.19, 6.596, 22.623], [8.439, 8.009, 23.107], [6.689, 5.342, 24.212], [9.795, 7.565, 16.691], [2.938, 5.122, 18.893], [8.324, 9.069, 19.333], [10.137, 4.924, 18.929], [5.047, 8.877, 18.635], [1.443, 4.195, 24.633], [3.192, 6.596, 22.626], [4.944, 1.387, 24.586], [4.971, 5.166, 20.425], [8.442, 6.634, 24.578], [3.215, 6.397, 20.496], [6.605, 6.361, 20.492], [10.192, 3.871, 22.818], [4.94, 8.006, 23.109], [1.442, 2.758, 23.106], [10.191, 5.343, 24.207], [3.678, 0.549, 14.457], [6.82, 1.302, 20.486], [8.496, 0.06, 20.742], [4.94, 2.756, 23.11], [6.689, 1.348, 22.626], [6.72, 7.759, 19.123], [4.696, 5.337, 17.071], [2.499, 6.352, 16.932], [7.817, 2.631, 14.405], [6.97, 5.12, 18.436], [4.886, 3.743, 18.534], [6.874, 2.512, 18.878], [1.145, 7.966, 17.572], [5.66, 9.368, 13.959], [8.346, 5.23, 20.707], [2.998, 2.518, 19.026], [3.344, 7.679, 18.824], [2.003, 0.072, 17.524], [3.367, 0.924, 16.313], [5.426, 6.106, 14.636], [6.136, 1.262, 14.702], [0.828, 3.952, 15.226], [3.323, 7.513, 15.385], [6.394, 5.866, 16.27], [10.272, 10.079, 18.952], [1.515, 4.061, 17.123], [10.419, 0.778, 16.821], [8.607, 0.253, 14.668], [6.75, 9.299, 15.749], [9.577, 2.595, 15.913]]}, "structure_after_r2SCAN": {"cell_angstrom": [10.5, 10.5, 30.0], "elements": "O Si O Si O O O Si O O Si Si O O Si Si O Si O Si O O O O O O Si O O Si Si O Si O O O O O O O O O Si O Si Si Si Si O O O O O O O O Si Si O O O O Si Si O O Si O O O O Si O O Hf O Hf O O O O O O O Hf Hf O Hf O O O O O O O O O O O Hf O Hf O O O Hf Hf O Hf O Hf O O O O Hf O O O O O Hf Hf Hf O Hf O Hf O O O O O Hf Hf O Hf Hf Hf O Hf O Hf O O O Ce Ce O Ce O O O O O O O Ta O O Ce O Ta O O Ce O Ce O", "tags": "1001101011100111000101100011100111001000000110010111100010001011001111101211211111111112221221112222222121112221222121212221111122212112222111221111111111111111111111111", "positions_angstrom": [[5.122, 0.94, 12.07], [8.084, 5.656, 6.787], [2.458, 1.23, 7.983], [9.544, 9.825, 13.914], [4.246, 6.346, 10.139], [4.621, 7.228, 5.692], [2.309, 3.0, 10.065], [8.967, 0.831, 7.371], [2.662, 5.306, 14.613], [7.363, 0.387, 10.605], [2.078, 3.573, 11.545], [7.81, 8.662, 6.988], [7.625, 8.585, 8.621], [6.873, 8.52, 11.062], [3.223, 6.262, 11.386], [6.85, 9.513, 9.78], [8.011, 5.58, 8.415], [2.859, 3.557, 5.954], [8.404, 7.239, 6.46], [8.435, 8.274, 11.501], [5.014, 1.647, 7.43], [0.969, 0.521, 10.714], [9.842, 2.195, 11.836], [6.356, 9.006, 6.356], [0.539, 3.223, 8.151], [4.599, 8.04, 8.155], [6.395, 1.573, 11.24], [9.051, 4.37, 10.461], [3.686, 7.025, 12.703], [5.016, 5.669, 6.106], [3.93, 6.607, 8.581], [9.428, 9.281, 10.707], [1.245, 7.372, 9.414], [0.718, 4.414, 11.812], [9.648, 1.973, 6.422], [4.716, 5.544, 7.684], [8.757, 8.65, 13.061], [10.43, 6.488, 9.139], [6.643, 5.344, 6.022], [5.637, 10.237, 8.945], [2.336, 6.854, 8.339], [2.965, 3.714, 7.565], [6.07, 1.26, 8.576], [7.145, 2.575, 12.237], [3.726, 6.524, 14.239], [10.417, 3.417, 6.633], [4.815, 8.59, 6.626], [0.634, 1.245, 12.1], [9.85, 0.458, 8.666], [8.679, 6.765, 11.0], [4.487, 10.281, 16.825], [1.873, 2.254, 12.509], [1.834, 6.961, 10.884], [3.967, 4.629, 5.359], [7.546, 1.38, 7.929], [0.984, 8.976, 9.231], [4.974, 0.467, 13.612], [3.644, 0.997, 6.841], [3.87, 9.921, 6.411], [9.304, 4.615, 6.402], [3.208, 4.673, 11.806], [1.226, 3.705, 5.65], [9.028, 5.822, 9.702], [9.685, 3.826, 11.847], [8.76, 9.914, 6.583], [3.258, 1.998, 5.594], [0.012, 10.083, 9.82], [5.486, 7.935, 16.757], [5.85, 2.245, 9.855], [9.189, 4.177, 13.353], [0.257, 0.098, 13.162], [2.073, 2.758, 8.518], [7.755, 7.185, 15.822], [2.95, 9.314, 22.615], [8.218, 4.03, 19.024], [8.274, 7.976, 20.831], [1.198, 8.2, 22.901], [1.166, 7.966, 20.561], [9.242, 7.594, 18.57], [6.945, 4.33, 15.685], [10.188, 9.176, 15.252], [9.928, 2.487, 18.634], [1.368, 1.855, 15.524], [4.046, 2.542, 16.559], [2.861, 1.426, 20.355], [1.54, 9.334, 18.995], [6.213, 10.404, 19.127], [9.949, 0.286, 24.003], [8.197, 4.384, 24.43], [4.696, 4.384, 24.437], [4.669, 7.878, 20.776], [8.2, 1.578, 24.378], [1.2, 9.638, 24.427], [3.416, 10.253, 19.428], [4.727, 2.33, 20.681], [0.095, 6.164, 15.733], [9.948, 9.314, 22.614], [8.197, 9.636, 24.429], [4.698, 6.827, 24.38], [2.95, 5.534, 24.006], [9.945, 1.537, 22.419], [2.95, 0.283, 24.006], [1.195, 6.828, 24.372], [8.25, 2.766, 20.718], [1.194, 1.58, 24.376], [9.994, 1.257, 20.299], [9.882, 6.568, 20.257], [1.108, 2.72, 20.768], [6.448, 0.284, 24.006], [2.951, 4.064, 22.615], [8.197, 2.948, 22.904], [1.214, 0.21, 20.538], [6.444, 4.065, 22.616], [2.95, 1.537, 22.424], [4.699, 9.635, 24.433], [1.115, 3.995, 19.063], [6.443, 6.788, 22.424], [8.186, 9.636, 17.07], [6.446, 9.316, 22.614], [1.137, 5.438, 20.568], [9.948, 6.786, 22.419], [8.197, 8.199, 22.903], [6.447, 5.533, 24.008], [9.627, 7.685, 16.543], [2.709, 5.259, 18.722], [8.099, 9.25, 19.152], [9.911, 5.104, 18.724], [4.823, 9.024, 18.469], [1.201, 4.386, 24.429], [2.95, 6.787, 22.422], [4.702, 1.578, 24.382], [4.755, 5.344, 20.216], [8.2, 6.825, 24.373], [2.996, 6.549, 20.307], [6.385, 6.543, 20.315], [9.949, 4.062, 22.614], [4.698, 8.197, 22.904], [1.2, 2.948, 22.902], [9.949, 5.534, 24.002], [3.494, 0.649, 14.269], [6.585, 1.481, 20.281], [8.257, 0.242, 20.55], [4.697, 2.947, 22.906], [6.447, 1.539, 22.422], [6.509, 7.941, 18.955], [4.493, 5.447, 16.936], [2.311, 6.483, 16.773], [7.647, 2.728, 14.348], [6.774, 5.334, 18.224], [4.617, 3.865, 18.366], [6.64, 2.708, 18.683], [0.938, 8.092, 17.44], [5.468, 9.428, 13.808], [8.114, 5.398, 20.508], [2.733, 2.652, 18.816], [3.125, 7.827, 18.653], [1.783, 0.212, 17.339], [3.157, 1.03, 16.121], [5.295, 6.202, 14.573], [5.981, 1.281, 14.625], [0.65, 4.099, 15.021], [3.172, 7.665, 15.256], [6.256, 5.994, 16.234], [10.052, 10.248, 18.771], [1.306, 4.211, 16.939], [10.23, 0.913, 16.654], [8.501, 0.416, 14.505], [6.574, 9.406, 15.587], [9.402, 2.739, 15.787]]}, "run_times": ["melt and quench of 2 cells with the learned potential PET-MAD, 64 runs (169 atoms): 2,068 to 5,326 s each on 4 vCPUs (AMD EPYC, Intel Xeon).", "r²SCAN relaxation, 127 runs (169 atoms): 461 to 5,617 s each on 16 vCPUs (AMD EPYC, Intel Xeon).", "HSE06 single point, 4 runs (169 atoms): 771 to 1,297 s each on 16 vCPUs (AMD EPYC, Intel Xeon)."]}